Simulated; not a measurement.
{"formula": "Cs2NaScH6", "space_group": "Fm-3m", "property": "refractive index and optical absorption", "method": {"name": "r²SCAN by independent particles, moved to HSE06's gap, without excitons, local fields, phonons or spin–orbit coupling", "program": "dft", "known_error": "In our tests on 54 crystals with direct gaps over 1.2 eV, it missed the refractive index measured below the gap by 3% on average, while Abbe numbers were about a quarter too high, and absorption near the edge was often only half the measured."}, "notes": ["The remaining notes are on the crystal's structure and ground state.", "The gap in r²SCAN is typically 20 to 30% too narrow, by our tests."], "structure": {"cell": {"a": 9.003}, "sites": [["Cs", "8c", 0.25, 0.25, 0.25], ["Na", "4a", 0, 0, 0], ["Sc", "4b", 0.5, 0.5, 0.5], ["H", "24e", 0.2756, 0, 0]], "relaxed_in": "r²SCAN", "starting_structure": "a calculated one from the Open Quantum Materials Database"}, "values": {"refractive_index_at_long_wavelengths": 1.76, "electronic_permittivity": 3.11, "refractive_index_at_589_nm": 1.81, "abbe_number": 20, "onset_of_direct_absorption_at_1_per_μm_eV": 4.22, "onset_above_band_gap_eV": 0.01, "onset_of_direct_absorption_at_10_per_μm_eV": 4.37, "direct_absorption_at_589_nm_per_μm": 0, "efficiency_of_an_ideal_solar_cell_0.5_μm_thick_by_direct_absorption_percent": 0.0}, "ground_state": {"method": "r²SCAN", "program": "dft", "energy_above_hull_meV_per_atom": 21, "magnetic_order": "none"}, "notes_on_the_results": {"notes": ["Every transition is moved up by 0.89 eV, which makes the least direct gap 4.22 eV, as in HSE06. That is also its band gap.", "The transition across r²SCAN's least direct gap, at X, is allowed: its Kane energy 2|p|²/m is 1.43 eV, as a mean over polarisations. That is summed over the 2 transitions within about 0.03 eV of the lowest.", "Up to 11 eV, the mean ε₂, smoothed by 0.1 eV, has 5 peaks, of which the lowest in energy and the most prominent are 2.9 at 4.8 eV, 3.2 at 6.1 eV, 3.9 at 6.5 eV and 4.8 at 7.8 eV.", "The onsets share the error of HSE06's gap. In our tests on crystals other than halides to which it gave 4 to 6 eV, HSE06 missed 14 measured band gaps by 0.4 eV on average, nearly always too narrow, and 28 edges of absorption by as much, either way."]}, "run_times": {"this_property": ["HSE06 single point with band energies (10 atoms, 3×3×3 k-mesh, bands at 4 k-points): 5 s on 16 vCPUs (Intel Xeon).", "r²SCAN single point with independent-particle optics (10 atoms, 5×5×5 k-mesh, 64 bands, k·p interpolation between the k-points): 17 s on 4 vCPUs (Intel Xeon).", "r²SCAN single point with independent-particle optics (10 atoms, 5×5×5 k-mesh, 1 k-point for the optics, 23 empty bands): 6 s on 4 vCPUs (Intel Xeon).", "Together these used 2.9 vCPU-minutes."]}}